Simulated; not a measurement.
{"subject": "A step of wet etching: the Si–O bond of Si(OH)₂F–OSi(OH)₃, attacked in water by H₃O⁺ (hydrolysis), with no further water molecules", "context": "The cluster is a free molecule that stands for one site of SiO₂, with no lattice to hold it. The etchant is met in acid baths. Clusters and etchants are crossed systematically, so this needn't be a workable etch, and one step's rate isn't a film's etch rate.", "cluster_smiles": "O[Si](O)(O)[O:2][Si:1](O)(O)F", "etchant_smiles": "[OH3+:3]", "numbered_atoms": "1 is the centre, 2 leaves it, and 3 or an atom like it attacks. Protons on N, O, S and halogens are free to move, so the names are of the starting forms.", "total_charge": 1, "method": {"search": "A learned potential (OrbMol-v2), with a correction for the solvent that we fitted to DFT, searched at random for the complexes, intermediates and saddles, with protons passing directly or by way of the other molecules. It kept only paths on which the named etchant breaks the named bond, though a water may bind the centre too, and which leave the cluster's other bonds whole. So an attack by another of the molecules, on another bond or on a capping group may be faster. Most of that search ran on a quicker network that we taught to copy the potential, which then refined the lowest. All structures are closed shells, so no path by way of radicals, or of the solid's own electrons and holes, was searched.", "structures_and_vibrations": "B3LYP-D4 in PySCF, in a C-PCM continuum of water with SMD's radii (but at least 2 Å for metals), then converged the lowest candidates, followed each saddle downhill to both its ends by relaxations in short steps, and gave the vibrations, by differences of its forces. Its basis is def2-SVP on H to F, and def2-TZVP on heavier atoms without the main groups' f functions, with diffuse functions on N, chalcogens and halogens. Every structure, vibration and energy here is from DFT or beyond. ", "energies": "Final energies are single points by PySCF, in the def2-TZVPD basis with density fitting, in SMD's continuum of water at 25 °C, with SMD18's radii for Br and I and at least 2 Å for each metal. Elements past Kr have def2's scalar-relativistic core potentials, and there is no other relativity, no spin–orbit coupling and no counterpoise correction. The second continuum is C-PCM, with 1.2 times the van der Waals radii (1.32 Å for H, and at least 2.4 Å for metals) and no surface tensions. The values in a vacuum are on the same structures. There most ions with two or more negative charges don't bind their last electrons, which only the basis holds in. CCSD(T) is a composite estimate of its basis limit in a vacuum, with ωB97M-V's solvation energy added: Hartree–Fock in quadruple zeta, MP2's correlation extrapolated from triple and quadruple zeta (both by PySCF), and Psi4's DLPNO-CCSD(T) less its local MP2 in triple zeta, with its normal cut-offs, but for a tight one on pairs and looser ones on triples. The bases are jun-cc-pV(n+d)Z for H, B to F and Al to Cl, cc-pwCVnZ for the d block, and aug-cc-pwCVnZ less its highest diffuse shell for the heavier p block, with core potentials from Cu on. The d block's outer cores and the heavier p block's d shells are correlated, and other cores are frozen. On 14 small reactions of ours, the local approximation was 0.014 eV (0.6% of their mean size) from canonical CCSD(T) on average, and at most 0.04 eV (3%), and bound every complex a little too weakly.", "charges_and_bond_orders": "Charges, Wiberg's bond orders (both in intrinsic atomic orbitals) and frontier levels are ωB97M-V's in SMD. Atoms are numbered by their lines in that point's own structure, and angles are in degrees.", "free_energies": "A free energy adds to each method's energy the zero-point and thermal terms of a rigid rotor and harmonic oscillator, with Grimme's free-rotor entropy for soft modes, at 1 mol/L. Each state is the lowest arrangement that was found for it, with no symmetry number or entropy of conformers, so values are for one bond. Changes of conformer and of hydrogen bonds, the moves of protons away from an intermediate's centre or within the reactants' and products' complexes, and a metal's uptake of water are all taken to be fast.", "barriers_and_rates": "The barrier is the largest rise in free energy along the path, from the separate reactants, their complex, or any intermediate that is reached before that rise's top. B3LYP-D4, with estimated thermal terms, judges which minima off the path are so reached. But where such a minimum seemed deep enough to raise the barrier, and its way in lay within about 30 kJ/mol of that top, ωB97M-V at 25 °C settles it for all methods. Every method's barrier is along the path that is lowest by ωB97M-V, which needn't be its own lowest. Rates are Eyring's, with no tunnelling or recrossing. The continuum is that of pure water at 25 °C at every temperature, which is a rough stand-in for a hot or concentrated bath, and its own entropy is counted in the energy. Bringing molecules together costs a gas's entropy here, so a barrier from the separate reactants probably grows too fast with temperature, by roughly 15 kJ/mol in 100 K, and these rates give no reliable activation energy."}, "known_errors": "These calculations missed their check against measurements, in every method. On 31 measured rates of molecules in water, ωB97M-V's barriers are 13 kJ/mol (17%) off on average, which is over a hundredfold in rate. It orders 49 of 53 clearly different pairs of molecules' rates rightly, but its differences are about as far off as the measured ones are large. Against 19 etch rates of Si, Ge and their compounds, each taken as one site's barrier, it's 27 kJ/mol (30%) off, and orders only 16 of 21 clear pairs rightly, so it doesn't predict selectivities. Its 22 activation energies are 30 kJ/mol (51%) too low on average. No molecule tested an oxidation, fluoride's attack on Si, or any bond of Si or Ge but Si–O, and nothing tested HfO₂, ZrO₂, a low-k film or any III–V compound but AlN. For Si–O bonds, ωB97M-V's barriers are 13 kJ/mol (19%) too high on average for four methylsiloxanes with H₃O⁺ and OH⁻, but 30 (30%) too low against six etch rates of silica. The continuum alone hydrates a small ion too weakly, so with few waters the separate reactants lie too high, by tens of kJ/mol where there are none, and the levels above them are too low. The barrier can still be much higher, with so little water to carry a proton or hydrate the group that leaves. Water's own path also runs in such a bath, so a barrier above water's doesn't mean that this etchant slows the step. In our own tests, three new searches in place of the one, with an earlier and less thorough way of following them up, moved 102 barriers by 4 kJ/mol (6%) on average, 13 of them by over 10, and by at most 26. Converging and vibrating the structures again in a triple-zeta basis on every atom moved 21 smaller cases' barriers by 1.2 kJ/mol (1.4%) on average, and by at most 4. The forces leave out the grid's response. Adding it, on a finer grid, moved 34 structures' free energies by 0.3 kJ/mol on average (0.4% of a typical barrier), and by at most 3.", "separate_reactants": {"about": "The zero of every level is the cluster alone at 1 mol/L, and the etchant together with its waters at 1 mol/L, each in the continuum.", "cluster": {"centre": "Si6", "centre's_charge": 2.04, "centre's_neighbours": [{"atoms": "Si6–O5", "group": "O(Si), which leaves", "length_ang": 1.609, "bond_order": 0.73, "charge": -1.03, "hydrogen_bonds_accepted": 0}, {"atoms": "Si6–O7", "group": "OH", "length_ang": 1.621, "bond_order": 0.78, "charge": -0.91, "hydrogen_bonds_accepted": 0, "angle_from_the_leaving_atom": 114}, {"atoms": "Si6–O8", "group": "OH", "length_ang": 1.618, "bond_order": 0.78, "charge": -0.91, "hydrogen_bonds_accepted": 0, "angle_from_the_leaving_atom": 109}, {"atoms": "Si6–F9", "group": "F", "length_ang": 1.608, "bond_order": 0.63, "charge": -0.58, "hydrogen_bonds_accepted": 0, "angle_from_the_leaving_atom": 106}], "highest_filled_eV": -11.588, "lowest_empty_eV": 0.46, "imaginary_modes_counted_as_real_per_cm": ["20i"]}, "etchant_with_its_waters": {"molecules": "H₃O⁺", "highest_filled_eV": -15.674}}, "mechanism": "associative: the centre takes a new group, and the bond breaks afterwards", "lowest_path_found": [{"point": "the reactants' complex", "molecules": "Si₂H₅O₆F + H₃O⁺", "free_energy_at_25_C_kJ_per_mol": {"ωB97M-V": -6.4, "PBE0-D3(BJ)": -16.3, "r²SCAN-D4": -13.6, "LC-ωPBE-D3(BJ)": -9.1, "CCSD(T)": -5.2, "ωB97M-V in C-PCM": -20.5}, "energy_without_thermal_terms_by_ωB97M-V_kJ_per_mol": -51.5, "centre": "Si6", "centre's_charge": 2.05, "centre's_neighbours": [{"atoms": "Si6–O5", "group": "O(Si), which leaves", "length_ang": 1.598, "bond_order": 0.74, "charge": -1.02, "hydrogen_bonds_accepted": 0}, {"atoms": "Si6–O7", "group": "OH", "length_ang": 1.64, "bond_order": 0.71, "charge": -0.86, "hydrogen_bonds_accepted": 1, "angle_from_the_leaving_atom": 106}, {"atoms": "Si6–O8", "group": "OH", "length_ang": 1.613, "bond_order": 0.8, "charge": -0.9, "hydrogen_bonds_accepted": 0, "angle_from_the_leaving_atom": 115}, {"atoms": "Si6–F9", "group": "F", "length_ang": 1.598, "bond_order": 0.64, "charge": -0.58, "hydrogen_bonds_accepted": 0, "angle_from_the_leaving_atom": 109}], "imaginary_modes_counted_as_real_per_cm": ["26i", "24i"]}, {"point": "saddle 1", "what": "Between the two ends of its descents, Si6–O10 forms and H18 moves from O10 to O5.", "unstable_mode_per_cm": "149i", "that_mode_mostly_changes": ["Si6–O10"], "free_energy_at_25_C_kJ_per_mol": {"ωB97M-V": 85.7, "PBE0-D3(BJ)": 87.5, "r²SCAN-D4": 85.9, "LC-ωPBE-D3(BJ)": 88.0, "CCSD(T)": 92.5, "ωB97M-V in C-PCM": 69.8}, "energy_without_thermal_terms_by_ωB97M-V_kJ_per_mol": 41.1, "centre": "Si6", "centre's_charge": 2.0, "centre's_neighbours": [{"atoms": "Si6–O5", "group": "OH(Si), which leaves", "length_ang": 1.75, "bond_order": 0.51, "charge": -0.81, "hydrogen_bonds_accepted": 0}, {"atoms": "Si6–O7", "group": "OH", "length_ang": 1.61, "bond_order": 0.82, "charge": -0.88, "hydrogen_bonds_accepted": 0, "angle_from_the_leaving_atom": 115}, {"atoms": "Si6–O8", "group": "OH", "length_ang": 1.61, "bond_order": 0.82, "charge": -0.88, "hydrogen_bonds_accepted": 0, "angle_from_the_leaving_atom": 115}, {"atoms": "Si6–F9", "group": "F", "length_ang": 1.622, "bond_order": 0.58, "charge": -0.59, "hydrogen_bonds_accepted": 0, "angle_from_the_leaving_atom": 91}, {"atoms": "Si6–O10", "group": "OH₂", "length_ang": 2.249, "bond_order": 0.22, "charge": -0.72, "hydrogen_bonds_accepted": 0, "angle_from_the_leaving_atom": 75}], "other_changing_bonds": [{"atoms": "O10–H18", "length_ang": 2.008, "bond_order": 0.03}]}, {"point": "intermediate 1", "what": "an adduct", "molecules": "Si₂H₈O₇F⁺", "free_energy_at_25_C_kJ_per_mol": {"ωB97M-V": 56.1, "PBE0-D3(BJ)": 57.7, "r²SCAN-D4": 56.8, "LC-ωPBE-D3(BJ)": 56.3, "CCSD(T)": 62.4, "ωB97M-V in C-PCM": 38.3}, "energy_without_thermal_terms_by_ωB97M-V_kJ_per_mol": 8.0, "centre": "Si6", "centre's_charge": 1.98, "centre's_neighbours": [{"atoms": "Si6–O5", "group": "OH(Si), which leaves", "length_ang": 1.88, "bond_order": 0.4, "charge": -0.81, "hydrogen_bonds_accepted": 0}, {"atoms": "Si6–O7", "group": "OH", "length_ang": 1.624, "bond_order": 0.78, "charge": -0.9, "hydrogen_bonds_accepted": 0, "angle_from_the_leaving_atom": 94}, {"atoms": "Si6–O8", "group": "OH", "length_ang": 1.629, "bond_order": 0.75, "charge": -0.89, "hydrogen_bonds_accepted": 0, "angle_from_the_leaving_atom": 86}, {"atoms": "Si6–F9", "group": "F", "length_ang": 1.609, "bond_order": 0.63, "charge": -0.58, "hydrogen_bonds_accepted": 0, "angle_from_the_leaving_atom": 89}, {"atoms": "Si6–O10", "group": "OH₂", "length_ang": 1.877, "bond_order": 0.41, "charge": -0.66, "hydrogen_bonds_accepted": 0, "angle_from_the_leaving_atom": 178}]}, {"point": "saddle 2", "what": "Between the two ends of its descents, Si6–O5 breaks and H17 moves from O10 to O3.", "unstable_mode_per_cm": "136i", "that_mode_mostly_changes": ["O5–Si6"], "free_energy_at_25_C_kJ_per_mol": {"ωB97M-V": 73.3, "PBE0-D3(BJ)": 71.5, "r²SCAN-D4": 69.7, "LC-ωPBE-D3(BJ)": 73.7, "CCSD(T)": 81.7, "ωB97M-V in C-PCM": 53.1}, "energy_without_thermal_terms_by_ωB97M-V_kJ_per_mol": 26.6, "centre": "Si6", "centre's_charge": 2.01, "centre's_neighbours": [{"atoms": "Si6–O5", "group": "OH(Si), which leaves", "length_ang": 2.275, "bond_order": 0.19, "charge": -0.86, "hydrogen_bonds_accepted": 0}, {"atoms": "Si6–O7", "group": "OH", "length_ang": 1.616, "bond_order": 0.8, "charge": -0.89, "hydrogen_bonds_accepted": 0, "angle_from_the_leaving_atom": 78}, {"atoms": "Si6–O8", "group": "OH", "length_ang": 1.619, "bond_order": 0.79, "charge": -0.89, "hydrogen_bonds_accepted": 0, "angle_from_the_leaving_atom": 81}, {"atoms": "Si6–F9", "group": "F", "length_ang": 1.622, "bond_order": 0.61, "charge": -0.59, "hydrogen_bonds_accepted": 0, "angle_from_the_leaving_atom": 173}, {"atoms": "Si6–O10", "group": "OH₂", "length_ang": 1.732, "bond_order": 0.54, "charge": -0.69, "hydrogen_bonds_accepted": 0, "angle_from_the_leaving_atom": 78}], "other_changing_bonds": [{"atoms": "O3–H17", "length_ang": 1.476, "bond_order": 0.2}, {"atoms": "O10–H17", "length_ang": 1.046, "bond_order": 0.6}]}, {"point": "the products' complex", "molecules": "SiH₅O₄⁺ + SiH₃O₃F", "free_energy_at_25_C_kJ_per_mol": {"ωB97M-V": 42.7, "PBE0-D3(BJ)": 33.2, "r²SCAN-D4": 35.0, "LC-ωPBE-D3(BJ)": 40.0, "CCSD(T)": 46.6, "ωB97M-V in C-PCM": 24.4}, "energy_without_thermal_terms_by_ωB97M-V_kJ_per_mol": 5.4, "centre": "Si6", "centre's_charge": 2.04, "centre's_neighbours": [{"atoms": "Si6–O5", "group": "OH₂(Si), which leaves", "length_ang": 3.682, "bond_order": 0, "charge": -0.71, "hydrogen_bonds_accepted": 0}, {"atoms": "Si6–O7", "group": "OH", "length_ang": 1.611, "bond_order": 0.8, "charge": -0.9, "hydrogen_bonds_accepted": 0}, {"atoms": "Si6–O8", "group": "OH", "length_ang": 1.605, "bond_order": 0.81, "charge": -0.92, "hydrogen_bonds_accepted": 0}, {"atoms": "Si6–F9", "group": "F", "length_ang": 1.599, "bond_order": 0.64, "charge": -0.58, "hydrogen_bonds_accepted": 0}, {"atoms": "Si6–O10", "group": "OH", "length_ang": 1.659, "bond_order": 0.66, "charge": -0.83, "hydrogen_bonds_accepted": 1}]}], "barrier": {"at_25_C_kJ_per_mol": {"ωB97M-V": 92.1, "PBE0-D3(BJ)": 103.8, "r²SCAN-D4": 99.4, "LC-ωPBE-D3(BJ)": 97.2, "CCSD(T)": 97.7, "ωB97M-V in C-PCM": 90.4}, "range_over_the_methods_kJ_per_mol": 13.4, "that_range_as_percent_of_ωB97M-V's_barrier": 15, "by_ωB97M-V_it_runs": "from the reactants' complex to saddle 1", "its_parts_by_ωB97M-V_kJ_per_mol": {"energy_in_a_vacuum": 100.1, "the_continuum": -7.5, "zero_point_energy": -3.0, "thermal_enthalpy": -0.5, "minus_T_times_entropy": 3.0}, "the_same_rise_by_the_structures'_B3LYP-D4_kJ_per_mol": 117.3}, "rates": [{"celsius": 25, "barrier_by_ωB97M-V_kJ_per_mol": 92.1, "log10_of_the_rate_per_second_with_1_mol_per_L_of_etchant": {"ωB97M-V": -3.3, "PBE0-D3(BJ)": -5.4, "r²SCAN-D4": -4.6, "LC-ωPBE-D3(BJ)": -4.2, "CCSD(T)": -4.3, "ωB97M-V in C-PCM": -3.0}, "log10_of_the_dilute_rate_constant_from_the_separate_reactants_by_ωB97M-V_L_per_mol_s": -2.2}, {"celsius": 80, "barrier_by_ωB97M-V_kJ_per_mol": 93.2, "log10_of_the_rate_per_second_with_1_mol_per_L_of_etchant": {"ωB97M-V": -0.9, "PBE0-D3(BJ)": -2.5, "r²SCAN-D4": -1.9, "LC-ωPBE-D3(BJ)": -1.5, "CCSD(T)": -1.9, "ωB97M-V in C-PCM": -0.5}}, {"celsius": 160, "barrier_by_ωB97M-V_kJ_per_mol": 103.8, "log10_of_the_rate_per_second_with_1_mol_per_L_of_etchant": {"ωB97M-V": 0.4, "PBE0-D3(BJ)": 0.2, "r²SCAN-D4": 0.4, "LC-ωPBE-D3(BJ)": 0.2, "CCSD(T)": -0.4, "ωB97M-V in C-PCM": 2.0}}], "net_reaction": {"about": "That bond's reaction with the neutral reagent, between separate molecules in the continuum with no explicit water, each at 1 mol/L but for water, which is pure. Against eight measured equilibria, ωB97M-V's net reactions are 28 kJ/mol (109%) too favourable for the four in which HF replaces a borate's OH, and 6 (47%) off on average for the rest.", "smiles": "O + O[Si](O)(O)O[Si](O)(O)F >> O[Si](O)(O)F + O[Si](O)(O)O", "free_energy_at_25_C_kJ_per_mol": {"ωB97M-V": 1.9, "PBE0-D3(BJ)": 2.2, "r²SCAN-D4": 1.5, "LC-ωPBE-D3(BJ)": 3.6, "CCSD(T)": 3.9, "ωB97M-V in C-PCM": 2.9}, "energy_without_thermal_terms_by_ωB97M-V_kJ_per_mol": 19.5}, "other_saddles_or_held_points": {"about": "These are the structures' own B3LYP-D4 energies, with no thermal terms, above the reactants' complex. None is on the paths above.", "list": [{"between": ["the reactants' complex", "the products' complex"], "is_a_saddle": true, "energy_kJ_per_mol": 151.0, "changing_bonds_ang": ["O–Si 1.89", "O–H 2.52", "Si–O 1.87", "O–H 2.29"]}]}, "starts_in_the_search": 10173, "series": ["Si–OSi(OH)₃, with OH or F on the centre, in which what changes is the number of F groups on the centre", "M(OH)₂F–OM(OH)₃, in which what changes is the element M", "Si(OH)₂F–OSi(OH)₃ with each etchant"], "structures_ang": {"the separate cluster": ["O -1.373 -2.008 1.056", "Si -1.193 -0.834 -0.059", "O -0.459 -1.336 -1.431", "O -2.723 -0.322 -0.278", "O -0.245 0.373 0.488", "Si 1.176 1.127 0.499", "O 1.483 1.993 -0.837", "O 2.341 0.025 0.709", "F 1.125 2.130 1.755", "H -0.593 -2.498 1.358", "H -0.848 -2.066 -1.935", "H -2.898 0.391 -0.910", "H 0.929 2.752 -1.075", "H 3.277 0.275 0.660"], "the reactants' complex": ["O -1.104 -2.209 1.673", "Si -0.461 -1.651 0.294", "O -0.933 -2.741 -0.808", "O 1.184 -1.492 0.368", "O -0.956 -0.152 -0.064", "Si -1.232 1.413 -0.238", "O 0.246 2.121 -0.295", "O -2.192 1.799 -1.475", "F -2.021 1.947 1.044", "O 2.419 0.738 0.058", "H -0.973 -1.726 2.504", "H -0.662 -2.649 -1.734", "H 1.740 -2.267 0.549", "H 0.344 3.067 -0.492", "H -1.931 1.615 -2.391", "H 1.635 1.373 -0.073", "H 2.891 1.003 0.871", "H 2.007 -0.190 0.210"], "saddle 1": ["O -2.857 -1.124 -0.124", "Si -1.878 -0.004 -0.723", "O -1.597 -0.206 -2.292", "O -2.410 1.423 -0.215", "O -0.354 -0.301 0.108", "Si 1.155 0.581 0.026", "O 1.403 1.630 1.221", "O 2.302 -0.120 -0.859", "F 0.535 1.588 -1.084", "O 1.523 -1.034 1.548", "H -2.823 -2.051 -0.408", "H -1.087 0.426 -2.825", "H -2.066 2.261 -0.559", "H 1.868 1.387 2.035", "H 2.952 -0.730 -0.478", "H 1.563 -0.860 2.504", "H 2.085 -1.810 1.382", "H -0.316 -1.054 0.743"], "intermediate 1": ["O 1.122 1.968 1.038", "Si 0.447 1.899 -0.429", "O -1.057 2.466 -0.591", "O 1.333 2.716 -1.500", "O 0.483 0.254 -0.936", "Si -0.270 -1.215 -0.035", "O 1.162 -1.909 0.285", "O -1.021 -0.107 0.895", "F -1.006 -1.654 -1.396", "O -1.067 -2.636 0.896", "H 0.685 1.548 1.795", "H -1.779 1.997 -0.142", "H 2.302 2.696 -1.475", "H 1.975 -1.459 0.009", "H 0.830 0.085 -1.834", "H -1.469 -0.360 1.716", "H -2.031 -2.778 0.841", "H -0.637 -3.512 0.863"], "saddle 2": ["O 0.110 0.180 -2.769", "Si 0.186 1.094 -1.440", "O 1.596 0.928 -0.595", "O -0.121 2.590 -1.961", "O -0.817 0.612 -0.214", "Si -0.531 -1.109 1.247", "O -1.908 -0.452 1.782", "O -0.456 -1.937 -0.142", "F -0.189 -2.214 2.383", "O 0.898 -0.172 1.528", "H 0.165 -0.785 -2.692", "H 2.471 0.863 -1.012", "H -0.074 3.347 -1.356", "H -2.301 -0.827 2.587", "H -0.200 -2.872 -0.087", "H -1.741 0.910 -0.175", "H 1.358 0.322 0.729", "H 1.553 -0.479 2.186"], "the products' complex": ["O 2.853 1.462 0.633", "Si 1.273 1.570 0.350", "O 0.713 1.114 -1.100", "O 0.742 3.041 0.721", "O 0.515 0.370 1.304", "Si -1.646 -1.664 -0.876", "O -1.986 -3.236 -0.783", "O -0.317 -1.354 -1.722", "F -2.956 -1.027 -1.534", "O -1.455 -0.926 0.597", "H 3.352 0.645 0.473", "H 0.662 1.735 -1.845", "H 1.169 3.589 1.398", "H -1.334 -3.873 -0.451", "H 0.121 -0.476 -1.631", "H -2.175 -0.897 1.251", "H -0.359 -0.191 1.021", "H 0.828 0.120 2.194"]}, "run_times": ["search by a learned potential (OrbMol-v2) plus a model of solvation, 2 runs (14 to 18 atoms): 110 to 1,198 s each on 16 vCPUs (AMD EPYC, Intel Xeon).", "convergence of saddles, with the descents to their ends, by B3LYP-D4 in C-PCM water, in PySCF, 3 runs (18 atoms): 441 to 535 s each on 8 vCPUs (AMD EPYC, Intel Xeon).", "relaxation of the lowest candidates by B3LYP-D4 in C-PCM water, in PySCF, 4 runs (14 to 18 atoms): 205 to 870 s each on 8 vCPUs (AMD EPYC).", "vibrations by B3LYP-D4 in C-PCM water, in PySCF, 6 runs (14 to 18 atoms): 180 to 359 s each on 16 vCPUs (AMD EPYC).", "def2-TZVPD single points in PySCF, in four functionals in SMD water, and in ωB97M-V also in C-PCM and a vacuum, 11 runs (3 to 18 atoms): 18 to 505 s each on 4 vCPUs (AMD EPYC, Intel Xeon).", "search by a learned potential (OrbMol-v2) plus a model of solvation, 4 runs (3 to 9 atoms): 10 to 208 s each on 4 vCPUs (AMD EPYC).", "relaxation of the lowest candidates by B3LYP-D4 in C-PCM water, in PySCF, 4 runs (3 to 9 atoms): 15 to 61 s each on 4 vCPUs (AMD EPYC).", "vibrations by B3LYP-D4 in C-PCM water, in PySCF, 4 runs (3 to 9 atoms): 7 to 67 s each on 4 vCPUs (AMD EPYC, Intel Xeon)."]}